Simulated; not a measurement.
{"formula": "BiGaTe", "space_group": "Cm", "property": "self-trapping of a carrier as a small polaron", "of": {"carrier": "hole"}, "method": {"name": "r²SCAN+rVV10 supercell at one k-point, searched from several distortions in PBEsol, with the carrier's self-interaction avoided by taking its energy from an orbital of the distorted, neutral cell and its forces from a run with a twentieth of it", "program": "VASP 6.6.1, with our DFT code for the permittivities", "known_error": "In 34 cases in oxides and halides, of which only three were free holes, it agreed with measurement on whether a carrier traps itself."}, "notes": ["Only a few of the crystal's bonds and sites were distorted, so a trap elsewhere isn't ruled out.", "The values leave out spin–orbit coupling.", "The remaining notes are on the crystal's structure and ground state.", "The ground state's two gaps alone don't show whether spin–orbit coupling has inverted the bands.", "Without spin–orbit coupling, the gap in r²SCAN+rVV10 of a compound of Pb, Bi or Po can be far wider than the real one, as it is in PbTe and Bi₂Te₃.", "With spin–orbit coupling a gap in r²SCAN+rVV10 is usually too narrow, unless the bands are inverted, so it needn't be nearer the real one than the gap without."], "values": {"trapping_energy_eV": 0.0}, "structure": {"cell": {"a": 16.307, "b": 4.151, "c": 6.856, "beta": 115.49}, "sites": [["Bi", "2a", 0, 0, 0], ["Bi", "2a", 0.4931, 0, 0.678], ["Ga", "2a", 0.1836, 0, 0.2512], ["Ga", "2a", 0.674, 0, 0.7872], ["Te", "2a", 0.2502, 0, 0.6809], ["Te", "2a", 0.7798, 0, 0.2101]], "relaxed_in": "r²SCAN+rVV10", "starting_structure": "a calculated one from the Alexandria database"}, "ground_state": {"method": "r²SCAN+rVV10", "program": "our DFT code", "energy_above_hull_meV_per_atom": 52, "magnetic_order": "none"}, "notes_on_the_results": {"notes": ["The supercell has 48 atoms, and its images lie 10.8 Å apart. In that cell, at one mean-value k-point, away from Γ, VASP relaxed six starting distortions with PBEsol, in which none bound the hole, and then the likeliest of them with r²SCAN+rVV10. In r²SCAN+rVV10, at that k-point, the undistorted cell's highest filled orbital is 47% on Bi, 33% on Te and 20% on Ga, counting only what lies within spheres about the atoms.", "No self-trapped hole was found. From the likeliest starting structure it spread too far to count as localised in both functionals, even when the forces that it exerts on the atoms were artificially increased. So the trapping energy is given as 0. A large polaron, wider than the cell, isn't ruled out.", "A starting distortion around a single atom was calculated for Bi and Te, and for no other element. A lower state may have been missed, since the starting structures covered none of the two sites of Ga and one of the two sites of Te."]}, "run_times": {"this_property": ["Our DFT code, r²SCAN single point, 2 runs (6 atoms): 8 s (48 k-points) and 18 s (200 k-points) on 4 vCPUs (AMD EPYC).", "Our DFT code, r²SCAN single point with band energies, 4 runs (6 atoms, 48 k-points): from 10 s (bands at 11 k-points) to 22 s (bands at 93 k-points) on 4 vCPUs (AMD EPYC), summing to 66 s.", "Our DFT code, r²SCAN DFPT Γ-point phonons, permittivity and Born charges with their ground state (6 atoms, 135 k-points, 525-point k-mesh for the density and further k-points of its own for the field's response): 2.6 min on 16 vCPUs (Intel Xeon)."]}}